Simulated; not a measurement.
{"material": "amorphous SiO₂/largely crystalline HfO₂ with an oxide layer of 50% Mg and 50% Rb", "family": "dipole layers between amorphous silica and largely crystalline hafnia", "design": {"dopant": "Rb", "codopant": "Mg", "share": 50}, "added_cations_1e14_per_cm2": {"Mg": 3.63, "Rb": 3.63}, "method": "Learned potentials made this structure. NEP89 quenched the two films, and PET-MAD relaxed them, and then, with every mass set to 25 u, melted the middle of the stack at 5000 K, held it at 3200 K for 4.5 ps, cooled it to 1400 K in 9 ps and then to 100 K, and relaxed it. r²SCAN at 500 eV (PAW, Γ point, dipole correction) then relaxed it for up to 12 steps, towards 0.12 eV/Å. Atoms tagged 0 stayed where the potentials put them, and those tagged 2 moved as one body. The undoped stacks' and crystalline oxides' values were calculated beforehand in the DFT code, with the same PAW files. A threshold shift is the vacuum step of a blank, which is the same stack with a layer of HfO₂, less this stack's.", "check_against_measurements": "This method missed its check: for six elements, differences between mean shifts were 0.32 V off, where 0.25 was allowed and predicting no change gives 0.44. That supports a large change's direction, and not its size. The other quantities are unchecked. No measured shift was compared for Rb.", "limits": "There is no silicon channel, gate metal or fixed charge, and the layer was put at the interface by hand. The potentials have no explicit long-range electrostatics. PET-MAD's energies favour large dipoles more than r²SCAN's do, so it probably exaggerates differences between layers. The slab's free faces can set its gap. The melt's height is fixed by an assumed volume for each oxide, which the added thickness mostly repeats.", "note": "This is one small glass. Its step scatters from glass to glass by 0.6 to 1.2 V, depending on the layer, so only the mean of many is a prediction. A state's shares are as the DFT code divides it among the atoms, and another division would give other shares.", "zero_of_the_shifts": "The blank only adds HfO₂ to HfO₂, which should shift nothing, yet its vacuum step lies 0.26 ± 0.05 V from that of the stack with no layer, for an unknown cause. So the zero of these shifts is unsure by about that much, and those from the blank were mostly more negative than the measured ones.", "threshold_shift_of_all_cells_V": {"mean": -1.329, "standard_error": 0.092, "cells": 126, "mean_from_the_stack_with_no_layer": -1.071}, "r2SCAN": {"vacuum_step_hafnia_less_silica_eV": -0.173, "slab_gap_eV": 3.258, "highest_filled_state_shares": {"Si": 0.04, "O": 0.94, "Hf": 0.0, "Rb": 0.0, "Mg": 0.01}, "lowest_empty_state_shares": {"Si": 0.43, "O": 0.54, "Hf": 0.0, "Rb": 0.02, "Mg": 0.01}, "threshold_shift_V": -1.074, "largest_force_left_eV_per_angstrom": 0.129, "dopants": {"Mg": {"effective_coordination_number": 3.75, "oxygen_bond_angstrom": 2.008, "share_of_its_oxygens_on_Si": 0.6, "share_of_its_oxygens_on_Hf": 0.4}, "Rb": {"effective_coordination_number": 7.36, "oxygen_bond_angstrom": 3.012, "share_of_its_oxygens_on_Si": 0.88, "share_of_its_oxygens_on_Hf": 0.3}}, "Si_O_Si_bridges": 39, "oxygens_on_one_Si": 17, "O_O_bonds": 0}, "structure_from_the_learned_potentials": {"cell_angstrom": [10.5, 10.5, 29.0], "elements": "Si O O O O O O Si O Si O O Si O Si Si O O O O O O O Si O Si Si Si O Si O O Si O Si O O O Si Si O O O O O O Si Si O O O O O O Si Si O O O O O Si Si O O O O Si O Si O Si Hf O O Hf O O Hf Hf Hf O O Hf O O Hf O O O O O O Hf Hf O O Hf O O O O O O O O Hf O O Hf O O Hf Hf O O Hf O O O O O O Hf O Hf O O O Hf O O O Hf Hf Hf Hf O O O O O Hf Hf Rb Rb Mg Rb Mg Mg Rb O O Mg O O O O", "tags": "11101010101011101001100101010110001111101001011000011100110100110100000121111222111222112121221211121112111222122122121122212111121221212121222211111111111111", "positions_angstrom": [[8.349, 3.275, 11.582], [0.56, 0.016, 10.919], [8.936, 4.884, 15.285], [4.388, 4.452, 6.263], [3.013, 9.656, 11.43], [7.135, 4.186, 6.196], [0.606, 3.467, 15.932], [8.097, 5.47, 6.572], [9.774, 2.955, 11.013], [2.338, 1.19, 6.008], [6.16, 1.388, 9.974], [5.652, 2.505, 7.641], [5.256, 7.139, 9.821], [6.938, 6.654, 10.026], [9.474, 5.029, 13.764], [0.326, 8.301, 8.633], [9.216, 8.914, 13.84], [5.387, 7.601, 8.241], [7.51, 8.94, 7.174], [7.774, 10.068, 11.156], [7.644, 10.373, 15.386], [2.685, 3.723, 7.976], [7.8, 0.941, 7.765], [1.031, 3.136, 14.384], [9.202, 10.196, 5.619], [6.747, 0.71, 11.384], [0.176, 9.542, 5.95], [4.51, 9.318, 11.891], [9.549, 5.746, 5.871], [3.832, 2.786, 15.412], [9.551, 6.512, 13.123], [5.148, 8.707, 5.979], [6.307, 1.23, 8.412], [0.181, 9.492, 7.565], [1.458, 9.255, 11.085], [7.348, 2.059, 12.08], [9.529, 8.066, 9.496], [4.199, 6.109, 10.306], [7.327, 5.219, 9.305], [5.132, 10.328, 6.236], [8.364, 4.242, 12.89], [1.743, 5.409, 6.036], [5.978, 4.854, 8.477], [4.349, 8.451, 13.248], [0.517, 6.892, 7.842], [2.166, 2.351, 10.246], [4.894, 8.383, 14.78], [0.481, 6.482, 6.268], [0.49, 7.967, 5.483], [2.345, 2.781, 5.55], [3.814, 0.568, 5.69], [5.351, 8.521, 10.723], [1.602, 8.44, 9.644], [0.488, 1.861, 13.618], [2.765, 4.144, 6.405], [6.256, 7.944, 6.91], [7.506, 4.11, 10.432], [6.53, 8.096, 14.54], [8.501, 5.274, 8.147], [5.374, 0.2, 12.159], [6.557, 0.323, 5.573], [7.849, 10.387, 6.504], [7.976, 8.808, 14.934], [0.837, 8.234, 12.234], [1.267, 0.123, 5.378], [0.522, 4.488, 13.583], [5.297, 0.058, 7.861], [2.272, 2.344, 8.721], [1.971, 1.234, 7.591], [5.749, 4.013, 7.087], [7.004, 6.656, 6.292], [10.448, 7.819, 13.552], [10.147, 2.284, 23.187], [4.853, 9.837, 15.485], [9.95, 0.592, 19.761], [6.514, 5.726, 19.417], [7.378, 9.209, 18.018], [3.749, 4.033, 23.613], [2.306, 7.532, 22.092], [4.897, 5.781, 23.179], [3.11, 0.608, 18.218], [2.155, 7.645, 19.968], [7.855, 5.692, 17.91], [10.145, 5.783, 23.195], [6.147, 5.782, 21.594], [6.189, 0.531, 23.561], [0.47, 2.376, 19.48], [2.063, 9.361, 17.882], [8.997, 7.535, 23.622], [4.028, 7.351, 15.671], [9.0, 0.54, 23.621], [9.87, 9.472, 17.862], [8.998, 4.032, 23.617], [4.895, 9.279, 23.185], [0.727, 9.319, 19.455], [0.896, 9.277, 21.61], [7.363, 3.913, 20.011], [8.548, 0.466, 18.285], [4.543, 9.81, 18.661], [0.94, 4.035, 23.56], [5.167, 7.238, 19.048], [5.32, 2.501, 14.776], [3.748, 4.112, 16.315], [3.424, 9.28, 21.798], [5.224, 4.325, 18.718], [10.478, 6.147, 17.446], [9.659, 4.307, 17.079], [8.676, 2.285, 21.798], [0.94, 0.534, 23.56], [7.562, 7.534, 22.088], [10.166, 7.543, 19.568], [3.748, 7.532, 23.612], [10.147, 9.283, 23.197], [8.833, 7.559, 17.972], [8.675, 9.286, 21.81], [3.421, 5.782, 21.796], [5.959, 0.89, 15.823], [0.903, 2.282, 21.604], [2.146, 4.138, 19.974], [7.175, 0.58, 19.911], [0.895, 5.786, 21.608], [3.427, 2.281, 21.803], [6.189, 4.038, 23.56], [6.114, 9.006, 19.497], [3.749, 0.53, 23.616], [3.301, 3.934, 18.29], [2.542, 5.909, 17.949], [2.014, 0.512, 19.959], [0.923, 7.561, 14.788], [7.563, 0.535, 22.093], [8.568, 7.822, 16.045], [8.674, 5.785, 21.807], [6.188, 7.528, 23.556], [6.131, 2.408, 19.428], [7.56, 4.035, 22.088], [0.964, 5.952, 19.356], [4.895, 2.282, 23.192], [10.257, 4.248, 19.154], [6.149, 2.288, 21.609], [1.861, 2.342, 18.059], [0.939, 7.534, 23.57], [6.15, 9.278, 21.603], [2.311, 4.031, 22.087], [2.312, 0.531, 22.089], [1.301, 5.661, 10.608], [0.662, 10.377, 15.489], [2.155, 6.656, 15.968], [6.218, 5.368, 15.505], [0.535, 1.706, 11.656], [3.43, 7.857, 18.421], [4.663, 3.585, 11.58], [6.682, 1.594, 17.583], [2.693, 2.982, 14.277], [7.982, 8.387, 10.421], [7.54, 7.486, 19.956], [9.411, 2.268, 17.841], [3.774, 1.465, 16.407], [4.216, 2.103, 19.138]]}, "structure_after_r2SCAN": {"cell_angstrom": [10.5, 10.5, 29.0], "elements": "Si O O O O O O Si O Si O O Si O Si Si O O O O O O O Si O Si Si Si O Si O O Si O Si O O O Si Si O O O O O O Si Si O O O O O O Si Si O O O O O Si Si O O O O Si O Si O Si Hf O O Hf O O Hf Hf Hf O O Hf O O Hf O O O O O O Hf Hf O O Hf O O O O O O O O Hf O O Hf O O Hf Hf O O Hf O O O O O O Hf O Hf O O O Hf O O O Hf Hf Hf Hf O O O O O Hf Hf Rb Rb Mg Rb Mg Mg Rb O O Mg O O O O", "tags": "11101010101011101001100101010110001111101001011000011100110100110100000121111222111222112121221211121112111222122122121122212111121221212121222211111111111111", "positions_angstrom": [[8.61, 3.315, 11.496], [0.914, 0.087, 11.01], [9.588, 4.967, 15.075], [4.388, 4.452, 6.263], [3.374, 9.664, 11.182], [7.135, 4.186, 6.196], [1.553, 4.149, 15.655], [8.097, 5.47, 6.572], [9.993, 2.904, 10.887], [2.338, 1.19, 6.008], [6.288, 1.467, 9.963], [5.652, 2.505, 7.641], [5.398, 7.199, 9.835], [7.024, 6.639, 9.997], [9.983, 5.099, 13.523], [0.326, 8.301, 8.633], [9.814, 9.076, 13.494], [5.387, 7.601, 8.241], [7.51, 8.94, 7.174], [8.013, 10.18, 11.066], [8.306, 10.714, 14.921], [2.685, 3.723, 7.976], [7.8, 0.941, 7.765], [1.736, 3.466, 14.184], [9.202, 10.196, 5.619], [6.992, 0.816, 11.328], [0.176, 9.542, 5.95], [4.821, 9.427, 11.811], [9.549, 5.746, 5.871], [4.611, 3.258, 15.011], [9.974, 6.609, 12.951], [5.148, 8.707, 5.979], [6.307, 1.23, 8.412], [0.181, 9.492, 7.565], [1.786, 9.301, 10.918], [7.616, 2.131, 12.048], [9.61, 8.063, 9.592], [4.308, 6.258, 10.401], [7.355, 5.199, 9.293], [5.132, 10.328, 6.236], [8.784, 4.34, 12.738], [1.743, 5.409, 6.036], [5.978, 4.854, 8.477], [4.684, 8.682, 13.238], [0.517, 6.892, 7.842], [2.322, 2.391, 10.244], [5.526, 8.793, 14.644], [0.481, 6.482, 6.268], [0.49, 7.967, 5.483], [2.345, 2.781, 5.55], [3.814, 0.568, 5.69], [5.714, 8.573, 10.718], [1.721, 8.548, 9.454], [1.148, 2.075, 13.67], [2.765, 4.144, 6.405], [6.256, 7.944, 6.91], [7.656, 4.109, 10.402], [7.109, 8.453, 14.21], [8.501, 5.274, 8.147], [5.628, 0.32, 12.107], [6.557, 0.323, 5.573], [7.849, 10.387, 6.504], [8.599, 9.13, 14.602], [1.343, 8.166, 12.001], [1.267, 0.123, 5.378], [1.012, 4.581, 13.178], [5.297, 0.058, 7.861], [2.272, 2.344, 8.721], [1.971, 1.234, 7.591], [5.749, 4.013, 7.087], [7.004, 6.656, 6.292], [10.95, 7.878, 13.334], [11.192, 2.789, 22.788], [5.58, 10.302, 15.198], [10.976, 1.032, 19.345], [7.471, 6.211, 19.036], [8.389, 9.726, 17.676], [4.794, 4.538, 23.215], [3.352, 8.037, 21.693], [5.943, 6.286, 22.781], [4.096, 1.095, 17.866], [3.185, 8.136, 19.548], [8.878, 6.142, 17.596], [11.19, 6.288, 22.797], [7.192, 6.287, 21.196], [7.234, 1.036, 23.162], [1.466, 2.853, 19.125], [3.074, 9.87, 17.499], [10.043, 8.04, 23.224], [4.724, 7.859, 15.696], [10.046, 1.045, 23.223], [10.874, 9.915, 17.411], [10.044, 4.537, 23.218], [5.941, 9.784, 22.787], [1.752, 9.782, 19.055], [1.942, 9.782, 21.212], [8.339, 4.413, 19.616], [9.572, 0.945, 17.879], [5.63, 10.398, 18.184], [1.985, 4.54, 23.161], [6.155, 7.753, 18.627], [6.08, 2.974, 14.346], [4.522, 4.61, 15.87], [4.47, 9.785, 21.399], [6.236, 4.826, 18.212], [11.452, 6.625, 17.097], [10.501, 4.802, 16.868], [9.721, 2.79, 21.399], [1.986, 1.038, 23.162], [8.607, 8.039, 21.69], [11.165, 8.042, 19.209], [4.794, 8.036, 23.214], [11.193, 9.788, 22.799], [9.787, 8.076, 17.635], [9.72, 9.791, 21.412], [4.466, 6.287, 21.398], [6.759, 1.365, 15.437], [1.949, 2.788, 21.206], [3.182, 4.618, 19.602], [8.218, 1.108, 19.505], [1.94, 6.291, 21.21], [4.473, 2.786, 21.405], [7.235, 4.543, 23.162], [7.082, 9.507, 19.106], [4.795, 1.035, 23.218], [4.281, 4.386, 17.906], [3.475, 6.302, 17.624], [3.031, 1.006, 19.586], [1.482, 7.617, 14.518], [8.608, 1.04, 21.695], [9.152, 8.163, 15.75], [9.719, 6.29, 21.409], [7.234, 8.033, 23.158], [7.149, 2.89, 18.999], [8.605, 4.54, 21.69], [1.963, 6.434, 19.034], [5.941, 2.787, 22.794], [11.243, 4.738, 18.886], [7.195, 2.793, 21.211], [2.825, 2.829, 17.694], [1.984, 8.039, 23.171], [7.195, 9.783, 21.205], [3.356, 4.536, 21.689], [3.358, 1.036, 21.691], [1.563, 5.708, 10.485], [2.182, 10.331, 14.835], [2.696, 6.763, 15.78], [7.016, 5.806, 15.294], [0.817, 1.799, 11.72], [4.422, 8.247, 17.799], [4.831, 3.659, 11.426], [7.652, 2.07, 17.124], [3.397, 3.329, 13.923], [8.052, 8.408, 10.521], [8.538, 7.973, 19.539], [10.374, 2.79, 17.538], [4.65, 1.982, 16.051], [5.229, 2.614, 18.759]]}, "run_times": ["melt and quench of 2 cells with the learned potential PET-MAD, 64 runs (158 atoms): 4,064 to 5,571 s each on 4 vCPUs (AMD EPYC).", "r²SCAN relaxation, 126 runs (158 atoms): 115 to 1,168 s each on 16 vCPUs (AMD EPYC, Intel Xeon).", "HSE06 single point, 4 runs (158 atoms): 514 to 966 s each on 16 vCPUs (AMD EPYC, Intel Xeon)."]}